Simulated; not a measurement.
{"fragment": "N2O", "formula": "N2O", "covered_by": "CO*, 12 in the cell, or 10.7 a nm²", "face": "Mo(110)", "about": "Part of a network of reactions for the thermal atomic layer deposition of Mo on itself. The slab was cut from the crystal at rev-vdW-DF2's lattice (a = 3.149 Å), and is 6.7 Å thick, with its lowest 50% of atoms held. In rev-vdW-DF2's tests of this slab with Cl, CO and an adatom, a finer k-mesh than the energies' moved an energy of adsorption by up to 0.03 eV (1.5%), a wider cell (where the site was the same) by 0.02 eV (0.8%), and more held layers by 0.02 eV (0.9%), where the percentages are of those energies' mean size. ", "method": "Plane-wave PAW DFT in our DFT code. rev-vdW-DF2 made the structures and vibrations, from starts that learned potentials proposed, and r²SCAN+rVV10, optB88-vdW and RPBE are single points on those structures. optB88-vdW is close kin to rev-vdW-DF2, so their agreement shows little. RPBE has no dispersion, so it binds large fragments too weakly, to the slab and to each other. A star marks what is adsorbed. Energies are electronic, with no zero-point energy unless they say so. PET-MAD ran with D3 dispersion. The slab is Mo64, with its lowest 32 atoms held, in a cell of 1.12 nm² by 25 Å, with a dipole correction. Its k-mesh is 2×2 shifted for structures and 3×3 for energies, which are extrapolated from a Gaussian smearing of 0.2 eV. Each energy had a search for lower electronic states. rev-vdW-DF2's also tested for a magnet, and the other methods have spin only where it found one. In a bond or a structure the slab's atoms are marked (s) and the layer's (l), and z is from the slab's highest atom under the layer alone. Atoms count as bonded within 1.22 times the sum of their covalent radii plus 0.1 Å, and hollows of different stacking aren't told apart. Wavenumbers are with the slab held still, so by the reduced mass the stretch of a bond to one of its atoms is too low, by up to about half where that atom is much the lighter. The layer is held still too, so the stretch of a heavy atom's bond to one of its light atoms can be several times too low. The layer's copies are spectators, and whatever the equation names is added to them. Every structure has that same count, which stay whole on the slab but are arranged anew, and its energy is taken against the layer alone, as its own search arranged it, which needn't be the lowest way. What is added can squeeze the spectators into the rest of a small cell, which can cost more than on a wide face at this coverage. Only a metal atom that is added, bare or in a complex, may bond to spectators, and not if one of its ligands is their like. Any other bond to one counts as another species, and so as another step. Whether such a layer would form, or last at a process's temperature, isn't tested here.", "the_layer_alone_in_rev-vdW-DF2": {"copies_by_their_bonds": {"C to 1 Mo": 8, "C to 3 Mo": 4}}, "known_errors": ["Against 9 binding energies of H, O and small molecules on Ru, Rh and Ir, derived from measurements, the mean absolute error was 0.33 eV (29% of the mean size) in rev-vdW-DF2, 0.49 (43%) in r²SCAN+rVV10, 0.33 (29%) in optB88-vdW and 0.29 (25%) in RPBE. In rev-vdW-DF2, all of them were too strong. RPBE's error is mostly that of NH₃ and two alkanes, which it binds too weakly or not at all. In rev-vdW-DF2, 7 differences between them of over 0.2 eV (0.61 on average) were 25% off, and 100% had the right sign. So rev-vdW-DF2 missed our pass mark (0.2 eV and 25%, with differences under 50% off and 85% right in sign). Trends between faces are barely tested. No measured case had a halogen, a precursor or a large ligand, or was on Mo or a compound.", "That check is of clean faces. Among spectators only two values were checked, water's binding among O on Ru and CO's barrier to burning among O on Rh (with 0.44 of a layer, against the measured 0.5), and the mean absolute error was 0.18 eV (20% of the mean size) in rev-vdW-DF2, 0.33 (37%) in r²SCAN+rVV10, 0.18 (21%) in optB88-vdW and 0.27 (30%) in RPBE. These are too few for a pass.", "A lower arrangement may exist. A fragment that is no step's reactant has seldom had such a start.", "Of 161 random states and tops on covered faces, a search twice as long from another seed found one lower by over 0.1 eV for 29 (18%), by 1.12 eV at most, and only a higher one for 25. It found one for 1 of the 2 that had none.", "In 14 random cases with no spin in the narrower cells, VASP's r²SCAN+rVV10 gave the saddles' heights over their two ends within 0.008 eV of this program's on average (1.0% of their mean size), and 0.04 eV at worst."], "search": "The learned potential PET-MAD relaxed 56 starts, and then 32 changes to the lowest. The starts brought the free molecule down onto the layer or into a hole in it, or took its poses from the clean face, so a lower form may lie behind a barrier. Some were set aside, as it broke up (2 starts). Another learned potential relaxed the lowest again. DFT relaxed 6 of the proposed structures.", "reaction": "N2O(g) → N2O*", "its_energy_eV": {"covered": {"rev-vdW-DF2": -1.33, "r²SCAN+rVV10": -1.64, "optB88-vdW": -1.18, "RPBE": 0.49, "range": "2.13 eV, 184% of their mean size (0.46 eV without RPBE)", "signs": "differ, but only by RPBE's"}}, "in_rev-vdW-DF2": {"bonded": "N to 3 Mo; N to 1 Mo; O to 2 Mo", "bonds_to_the_slab_Å": {"N1–Mo(s)": [2.02, 2.07, 2.17], "N2–Mo(s)": [2.27], "O3–Mo(s)": [2.05, 2.22]}, "own_bonds_Å": {"N1–N2": 1.31, "N2–O3": 1.51}, "bader_charge_e": -1.51, "bader_charges_e": {"N1": -0.77, "N2": -0.03, "O3": -0.7}, "work_function_eV": {"the_layer_alone": 6.63, "with_it": 6.67}, "wavenumbers_cm-1": "241 277 352 368 415 469 535 721 1136", "to_the_nearest_spectators_Å": ["O3–C(l) 2.60", "N1–C(l) 2.90", "N1–C(l) 2.92"], "structure_Å": "N1 0.00 0.00 1.21; N2 1.08 -0.18 1.93; O3 1.33 -1.64 1.62; Mo(s) 1.56 0.83 -0.05; Mo(s) -0.18 -1.66 0.00; Mo(s) -1.21 1.00 -0.06; Mo(s) 2.53 -1.76 -0.04; C(l) 0.64 -4.12 1.97; C(l) -2.85 0.21 1.74; C(l) 0.29 2.82 1.89"}, "notes": ["On the clean face it relaxed to N2* + O*."], "doubts": ["Some of these results are doubtful; see the notes after them."], "notes_on_the_results": {"doubts": ["In rev-vdW-DF2 2 of 6 starts of N2O* didn't stay as they were. The lowest of those became N2* + O*, 2.09 eV below the given state, which may be short-lived."]}, "run_times": ["a search for a fragment's layers with the learned potential PET-MAD (104 atoms): 2,762 s on 16 vCPUs (AMD EPYC).", "anneals by molecular dynamics, and relaxations with a learned potential, and not DFT (88 atoms): 91 s on one shared H100.", "relaxations with a learned potential, and not DFT, 2 runs (88 to 91 atoms): 1 to 2 s each on one shared H100.", "rev-vdW-DF2 relaxation of a slab in our DFT code, 10 runs (88 to 91 atoms): 81 to 522 s each on 16 vCPUs (AMD EPYC, Intel Xeon).", "rev-vdW-DF2 single point on a slab in our DFT code, with a search for lower electronic states, 6 runs (88 to 91 atoms): 43 to 805 s each on 16 vCPUs (AMD EPYC, Intel Xeon).", "a search for a fragment's poses with the learned potential PET-MAD (67 atoms): 565 s on 16 vCPUs (AMD EPYC).", "a search for a fragment's poses among spectators with the learned potential PET-MAD (91 atoms): 554 s on 16 vCPUs (AMD EPYC).", "r²SCAN+rVV10 single point on a slab in our DFT code, with a search for lower electronic states, 3 runs (88 to 91 atoms): 214 to 363 s each on 16 vCPUs (AMD EPYC, Intel Xeon).", "optB88-vdW single point on a slab in our DFT code, with a search for lower electronic states, 3 runs (88 to 91 atoms): 65 to 99 s each on 16 vCPUs (AMD EPYC, Intel Xeon).", "RPBE single point on a slab in our DFT code, with a search for lower electronic states, 3 runs (88 to 91 atoms): 52 to 62 s each on 16 vCPUs (AMD EPYC, Intel Xeon).", "rev-vdW-DF2 force constants of an adsorbate by finite differences in our DFT code (91 atoms): 435 s on 16 vCPUs (Intel Xeon).", "rev-vdW-DF2 relaxation with a molecule's height held in our DFT code, with the learned potential PET-MAD choosing the steps, 2 runs (91 atoms): 321 to 400 s each on 16 vCPUs (Intel Xeon)."]}